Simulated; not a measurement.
{"formula": "Ca10Ge16B6O51", "space_group": "Pba2", "property": "relaxed structure and ground state", "method": {"name": "vdW-DF-cx", "program": "VASP 6.6.1", "in_general": "The crystal is relaxed with density functional theory in VASP, a plane-wave PAW code, using vdW-DF-cx, a nonlocal van der Waals functional, with spin. DFT starts from a learned potential's guess (PET-MAD or PET-OMat) where that lies near the starting structure, and from the starting structure too where the guess goes far. A few collinear magnetic orders are tried wherever a moment survives, and the relaxation keeps the starting symmetry unless such an order lowers it. All this is at 0 K, for perfectly ordered crystals, without zero-point energy, spin–orbit coupling or a Hubbard U. VASP gives the energies, forces and stresses, and our own optimiser moves the atoms and the cell, with the stress corrected for the finite cutoff."}, "structure": {"cell": {"a": 15.117, "b": 26.371, "c": 4.729}, "sites": [["Ca", "4c", 0.0064, 0.099, -0.001], ["Ca", "4c", 0.1157, 0.7957, 0.013], ["Ca", "4c", 0.1385, 0.6465, 1], ["Ca", "4c", 0.147, 0.2233, 0.0142], ["Ca", "4c", 0.2446, 0.9243, 0.0328], ["Ge", "4c", 0.0083, 0.7153, 0.5135], ["Ge", "4c", 0.0411, 0.4226, 0.5217], ["Ge", "4c", 0.0808, 0.3465, 0.0219], ["Ge", "4c", 0.1073, 0.9944, 0.5136], ["Ge", "4c", 0.1468, 0.5253, 0.5177], ["Ge", "4c", 0.189, 0.1293, 0.5207], ["Ge", "4c", 0.2154, 0.0493, 0.0206], ["Ge", "4c", 0.2144, 0.3232, 0.5267], ["B", "4c", 0.0202, 0.1783, 0.4804], ["B", "4c", 0.1237, 0.8811, 0.4902], ["B", "4c", 0.2002, 0.7229, 0.5529], ["O", "2a", 0, 0, 0.6848], ["O", "4c", 0.0006, 0.3821, 0.7908], ["O", "4c", 0.0061, 0.2286, 0.321], ["O", "4c", 0.018, 0.6671, 0.2571], ["O", "4c", 0.0254, 0.1814, 0.775], ["O", "4c", 0.0496, 0.854, 0.3594], ["O", "4c", 0.0565, 0.5556, 0.3479], ["O", "4c", 0.0696, 0.2886, 0.7879], ["O", "4c", 0.1038, 0.1584, 0.3286], ["O", "4c", 0.1059, 0.4703, 0.6928], ["O", "4c", 0.113, 0.4013, 0.2514], ["O", "4c", 0.1102, 0.7185, 0.7014], ["O", "4c", 0.1105, 0.042, 0.2497], ["O", "4c", 0.1159, 0.9349, 0.3421], ["O", "4c", 0.1291, 0.8819, 0.7848], ["O", "4c", 0.1434, 0.091, 0.7891], ["O", "4c", 0.1464, 0.3009, 0.2528], ["O", "4c", 0.1766, 0.3651, 0.7899], ["O", "4c", 0.1855, 0.9932, 0.7912], ["O", "4c", 0.1869, 0.5663, 0.7862], ["O", "4c", 0.2003, 0.7226, 0.2602], ["O", "4c", 0.2035, 0.8573, 0.3385], ["O", "4c", 0.2217, 0.5037, 0.2538], ["O", "4c", 0.2388, 0.77, 0.7025], ["O", "4c", 0.2437, 0.6033, 0.2531], ["O", "4c", 0.2478, 0.1784, 0.699]], "relaxed_in": "vdW-DF-cx", "starting_structure": "a measured one from the Crystallography Open Database", "before_relaxation": {"space_group": "Pba2", "cell": {"a": 15.119, "b": 26.338, "c": 4.714}, "sites": [["Ca", "4c", 0.0071, 0.0986, 0], ["Ca", "4c", 0.1161, 0.7956, 0.0095], ["Ca", "4c", 0.138, 0.6457, 0.9988], ["Ca", "4c", 0.1468, 0.2235, 0.0119], ["Ca", "4c", 0.2459, 0.9247, 0.0261], ["Ge", "4c", 0.0088, 0.7155, 0.5107], ["Ge", "4c", 0.0412, 0.4223, 0.517], ["Ge", "4c", 0.0807, 0.3461, 0.018], ["Ge", "4c", 0.1074, 0.9942, 0.511], ["Ge", "4c", 0.147, 0.5252, 0.5138], ["Ge", "4c", 0.1885, 0.1293, 0.5162], ["Ge", "4c", 0.2154, 0.0493, 0.0168], ["Ge", "4c", 0.2147, 0.3232, 0.5212], ["B", "4c", 0.0198, 0.1785, 0.4807], ["B", "4c", 0.1249, 0.8808, 0.4898], ["B", "4c", 0.2007, 0.7227, 0.5388], ["O", "2a", 0, 0, 0.6728], ["O", "4c", 0.0018, 0.3822, 0.7872], ["O", "4c", 0.0064, 0.2285, 0.3211], ["O", "4c", 0.0176, 0.6677, 0.2529], ["O", "4c", 0.0253, 0.1812, 0.7718], ["O", "4c", 0.0499, 0.854, 0.3587], ["O", "4c", 0.057, 0.5561, 0.3537], ["O", "4c", 0.0675, 0.2891, 0.7823], ["O", "4c", 0.1031, 0.158, 0.3273], ["O", "4c", 0.1071, 0.47, 0.6805], ["O", "4c", 0.1112, 0.4007, 0.2461], ["O", "4c", 0.1114, 0.7183, 0.6914], ["O", "4c", 0.1118, 0.0413, 0.2458], ["O", "4c", 0.1161, 0.9351, 0.3399], ["O", "4c", 0.1291, 0.8822, 0.7827], ["O", "4c", 0.1448, 0.0909, 0.7845], ["O", "4c", 0.1466, 0.3016, 0.2507], ["O", "4c", 0.1763, 0.3639, 0.7859], ["O", "4c", 0.1844, 0.9942, 0.7861], ["O", "4c", 0.1877, 0.5651, 0.7825], ["O", "4c", 0.2009, 0.7224, 0.2555], ["O", "4c", 0.2032, 0.8576, 0.3379], ["O", "4c", 0.2208, 0.5046, 0.2487], ["O", "4c", 0.2399, 0.7699, 0.6934], ["O", "4c", 0.2451, 0.6028, 0.2493], ["O", "4c", 0.2478, 0.1779, 0.6922]]}}, "values": {"volume_Å3_per_atom": 11.36, "density_g_per_cm3": 4.3, "formation_energy_eV_per_atom": -2.353, "band_gap_eV": 3.12, "least_direct_gap_eV": 3.18, "magnetic_order": "none"}, "measured": ["The calculation began from the structure of COD 4326211 (Inorganic Chemistry, 2011, doi:10.1021/ic2008254)."], "notes_on_the_results": {"notes": ["Relaxed Ca₁₀Ge₁₆B₆O₅₁: space group Pba2, 166 atoms in the primitive cell, 11.36 Å³ per atom, 4.30 g/cm³", "Neighbours: Ca1 has 8 O (7 at 2.27 to 2.65 and 1 at 3.01 Å) [1 more O at 3.38 Å]. Ca2 has 8 O at 2.43 to 2.60 Å. Ca3 has 7 O at 2.26 to 2.53 Å [1 more O at 3.16 Å]. Ca4 has 8 O at 2.34 to 2.58 Å. Ca5 has 8 O (7 at 2.28 to 2.46 and 1 at 3.03 Å). Ge1, Ge2, Ge4, Ge5, Ge6 and Ge8 have 4 O at 1.75 to 1.82 Å [GeO₄ tetrahedron, angles 102 to 123°]. Ge3 and Ge7 have 6 O at 1.87 to 1.93 Å [GeO₆ octahedron, angles 83 to 97°]. B1, B2 and B3 have 4 O at 1.38 to 1.59 Å. O1 has 2 Ge at 1.82 Å (127° apart) and 2 Ca at 3.01 Å. O2, O4, O8, O11, O13, O16, O17, O18, O19, O20, O23 and O25 have 2 Ge at 1.75 to 1.93 Å (118 to 125° apart) and 1 Ca at 2.26 to 2.48 Å. O3, O12, O14, O22, O24 and O26 have 1 B at 1.54 to 1.59 Å, 1 Ge at 1.75 to 1.78 Å (B–O–Ge 119 to 127°) and 2 Ca at 2.37 to 2.62 Å. O5, O15 and O21 have 1 B at 1.38 to 1.40 Å and 3 Ca at 2.34 to 2.59 Å. O6 has 2 B at 1.47 Å (132° apart) and 2 Ca at 2.27 and 2.46 Å. O7 has 2 Ge at 1.77 and 1.78 Å (125° apart). O9 has 1 B at 1.55 Å, 1 Ge at 1.75 Å (B–O–Ge 121°) and 2 Ca at 2.36 and 2.65 Å. O10 has 2 Ge at 1.78 and 1.79 Å (124° apart) and 1 Ca at 3.03 Å. The shortest Ca–B distance is 3.05 Å, Ge–Ge 3.14 Å, Ca–Ge 3.32 Å and Ca–Ca 3.33 Å.", "Formation energy: −2.353 eV per atom, from fcc Ca (space group Fm-3m), Ge (space group Fd-3m), α-rhombohedral B (space group R-3m) and O₂ molecules.", "Magnetism: no moments survive from a start with parallel spins.", "Band gap (vdW-DF-cx): 3.12 eV, indirect, from the zone-boundary point k = (0, 0, 0.5) to Γ. The least direct gap is 3.18 eV, at Γ. Here k is in the reciprocal axes of the conventional cell."]}, "run_times": {"this_calculation": ["The learned potential PET-MAD, first guess at the structure, which DFT may not use (166 atoms): 63 s on 4 vCPUs (Intel Xeon).", "VASP, vdW-DF-cx single point, 2 runs (166 atoms): 99 min (4 k-points, spin-polarised, light settings) and 2.7 h (12 k-points) on 32 vCPUs (AMD EPYC).", "The learned potential PET-OMat, finite-difference Hessian to precondition DFT's relaxation (166 atoms): 86 s on 4 vCPUs (Intel Xeon).", "VASP, vdW-DF-cx relaxation (166 atoms, 4 k-points, 5 steps): 5.5 h on 32 vCPUs (AMD EPYC).", "VASP, vdW-DF-cx single point with band energies (166 atoms, 8 k-points, bands at 50 k-points): 7.8 h on 32 vCPUs (AMD EPYC).", "Together these used 566 vCPU-hours."]}}